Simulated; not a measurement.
{"formula": "Ta2V3Sn", "space_group": "P6_3/mmc", "property": "optical response and colour of a metal", "method": {"name": "r²SCAN", "program": "dft", "known_error": "In our tests on 21 metals, its reflectance near 633 nm missed the measured one by 4 percentage points in the median, but by 19 to 28 in copper, TiN and AuAl₂, and in an earlier test by 38 in VN."}, "notes": ["The spectrum is that of independent particles, without local fields or spin–orbit coupling. The free electrons' damping isn't calculated, but taken as 0.1 eV. The transitions between bands are smeared by 0.1 eV, and their lifetimes, which would smooth peaks and dips, are left out.", "A reflectance is a flat surface's at normal incidence, and the colour is that of its mirror reflection in daylight. They and ε are means over polarisations. The film is free-standing and has that mean ε, and the sunlight is AM1.5G. The sphere is far smaller than the wavelength, and a value for a range is a mean over photon energy.", "The lowest plasmon is taken as the first energy at which ε₁ rises through zero with an ε₂ under 2, or under 5 if that zero is sharp. The strongest peak of energy loss can lie far higher. Over 8 eV ε₁ often grazes zero, so the plasmon can be many eV wide, and another zero could have counted. Its energy hasn't been tested against measurement."], "structure": {"cell": {"a": 5.057, "c": 8.676}, "sites": [["Ta", "4f", "1/3", "2/3", 0.0647], ["V", "6h", 0.8219, 0.6438, 0.25], ["Sn", "2a", 0, 0, 0]], "relaxed_in": "r²SCAN", "starting_structure": "a guess, made by putting other elements into another crystal's structure, and relaxing or resizing it with learned potentials"}, "values": {"unscreened_plasma_energy_of_free_electrons_eV": 2.85, "least_unscreened_plasma_energy_over_polarisations_eV": 2.72, "polarisation_of_plasmon_and_onset": "along c", "lowest_plasmon_eV": 8.06, "interband_onset_eV": null, "reflectance_percent": {"450 nm": 53, "550 nm": 55, "633 nm": 60, "650 nm": 60}, "permittivity_at_633_nm": {"ε1": -3.3, "ε2": 25}, "interband_ε2": {"0.5 eV": 88, "0.75 eV": 47, "1 eV": 36, "1.25 eV": 35, "1.5 eV": 34, "2 eV": 24, "3 eV": 16, "5 eV": 11}, "plasmonic_quality_−ε1/ε2_at_633_nm": 0.13, "colour_CIELAB": {"L*": 79, "a*": 2, "b*": 3, "C*": 3}, "sunlight_absorbed_by_an_opaque_piece_percent": 40, "daylight_through_a_10_nm_film_percent": 20, "width_of_hyperbolic_range_eV": 0.0, "absorption_of_a_small_sphere_in_water_um2_per_um3": {"400 to 700 nm": 13, "700 to 1350 nm": 4.1}, "mean_interband_ε2_from_800_to_2500_nm": 43}, "ground_state": {"method": "r²SCAN", "program": "dft", "energy_above_hull_meV_per_atom": 57, "magnetic_order": "none"}, "notes_on_the_results": {"notes": ["The free electrons' plasma energy is 2.85 eV (2.7 across c and 3.1 along c). The plasmon is given for light polarised along c, where the crystal conducts best. That polarisation's ε₁ first rises through zero at 0.75 eV, but with an ε₂ of 36 that is too damped to count as a plasmon. The lowest zero that is sharp, or has little loss, is the plasmon at 8.06 eV.", "For light polarised along c, the ε₂ of the transitions between bands is already over 1 at 0.3 eV, the lowest energy that is looked at, so no onset is given. A clear window, in which it stays under 1 just above the plasmon, is looked for only where the plasmon lies under 5 eV.", "At 633 nm, by axis, ε is −5.7 + 26i across c and 1.6 + 23i along c. Depending on the polarisation, it reflects 62% across c and 55% along c, a contrast of 7 points.", "The absorption of a small sphere of it in water has no strong, clear peak between 0.5 and 5 eV, but rises to 46 μm² per μm³ by 5 eV. The sphere's plasmon needs ε₁ near −3.5 and a small ε₂.", "From 1.58 eV to 2.49 eV, ε₁ is negative for one polarisation and positive for another, and that is the widest of several such stretches. But to count as hyperbolic it has to be larger in size than ε₂ in both, and no such range is 0.05 eV wide. Within that stretch it comes nearest at 2.32 eV, where ε is −2.8 + 20i across c and 3.9 + 22i along c."]}, "run_times": {"this_property": ["r²SCAN single point with independent-particle optics (12 atoms, 405 k-points, 188 bands, k·p interpolation between the k-points): 94 s on 4 vCPUs (AMD EPYC)."]}}